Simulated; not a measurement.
{"formula": "CsGdCdTe3", "space_group": "Cmcm", "property": "band gap", "method": {"name": "HSE06, without phonons or spin–orbit coupling, but for the values that name the coupling", "program": "dft", "known_error": "In our tests on 150 semiconductors to which it gave 1 to 4 eV, HSE06 missed the measured gap by 0.3 eV on average, and was up to about 1 eV too narrow in ionic ones."}, "notes": ["Whether the gap is direct is judged in the zone of the magnetic cell, which is twice as large as the crystal's primitive cell and folds its bands.", "That is with the moments along c, and is only an estimate, since a magnet's band edges may be other states in the two methods.", "The remaining notes are on the crystal's structure and ground state.", "r²SCAN+rVV10 can choose the wrong magnetic order, or give one to a crystal that really has none."], "caution": "The crystal's structure or ground state is in some doubt; see the notes after the results.", "structure": {"cell": {"a": 4.526, "b": 16.703, "c": 11.843}, "sites": [["Cs", "4c", 0, 0.2519, 0.25], ["Gd", "4a", 0, 0, 0], ["Cd", "4c", 0, 0.5407, 0.25], ["Te", "4c", 0, 0.9356, 0.25], ["Te", "8f", 0, 0.3743, 0.5471]], "relaxed_in": "r²SCAN+rVV10", "starting_structure": "a measured one from the Crystallography Open Database"}, "values": {"band_gap_eV": 2.24, "gap_type": "indirect", "least_direct_gap_eV": 2.31, "band_gap_with_spin_orbit_eV": 1.88}, "ground_state": {"method": "r²SCAN+rVV10", "program": "dft", "energy_above_hull_meV_per_atom": 0, "band_gap_eV": 1.82, "band_gap_with_spin_orbit_eV": 1.46, "magnetic_order": "antiferromagnetic"}, "notes_on_the_results": {"notes": ["The gap with spin–orbit coupling is HSE06's, less the 0.36 eV that the coupling takes from the gap in r²SCAN+rVV10 on this structure.", "The remaining notes are on the crystal's structure and ground state.", "The ground state's band edges weren't searched for again with spin–orbit coupling, so its gap with that may be too wide."]}, "run_times": {"this_property": ["HSE06 single point with band energies (24 atoms, 8 k-points, bands at 5 k-points, spin-polarised): 1.9 min on 32 vCPUs (AMD EPYC).", "PBEsol+U single point (24 atoms, 4 k-points, spin-polarised): 20 s on 4 vCPUs (AMD EPYC).", "HSE06 single point (24 atoms, 8 k-points, spin-polarised): 11 min on 32 vCPUs (AMD EPYC).", "Together these used 7.1 vCPU-hours."]}}